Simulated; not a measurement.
{"formula": "Pb7Cl2F12", "space_group": "P-6", "property": "relaxed structure and formation energy", "method": {"name": "r²SCAN", "program": "dft", "known_error": "On oxides and halides in our tests, it missed measured formation enthalpies by 0.07 eV per atom and volumes by 1% on average. Its competing phases and elements may have used any of our builds. Put on one zero, their energies agreed within 0.13 meV per atom in nine of ten, but about one magnetic run in fifty ended in another state."}, "notes": ["The values with spin–orbit coupling rest on a further run, with no atom moved. All the others leave it out. In our tests on four compounds of Pb, formation energies lay 0.12 eV per atom below measured enthalpies on average without the coupling, and 0.03 below with it.", "The hull is built from a list of measured and predicted phases of these elements, in the same method. Most of those were relaxed by a learned potential and then loosely by DFT, which in a few left the potential's cell as it was.", "Without spin–orbit coupling, which lowers free atoms of Tl, Pb, Bi and Po, the cohesive energy is too high.", "A label such as Pb1 counts that element's sites, in the structure's order.", "The formation energy is relative to fcc Pb, Cl₂ molecules and F₂ molecules.", "Our list of phases has no other structure of this formula, so none was compared.", "Without spin–orbit coupling, the gap in r²SCAN of a halide of Tl or Pb is typically about 10% too narrow.", "With spin–orbit coupling a gap in r²SCAN is usually too narrow, so it needn't be nearer the real one than the gap without."], "caution": "Some of these results are doubtful; see the notes after them.", "values": {"formation_energy_eV_per_atom": -2.418, "energy_above_hull_meV_per_atom": 0, "cohesive_energy_eV_per_atom": 3.98, "band_gap_eV": 4.68, "gap_is_direct": false, "least_direct_gap_eV": 4.71, "density_g_per_cm3": 8.03, "volume_Å3_per_atom": 17.22, "magnetic_order": "none", "formation_energy_with_spin_orbit_eV_per_atom": -2.293, "band_gap_with_spin_orbit_eV": 4.23, "least_direct_gap_with_spin_orbit_eV": 4.28, "dimensions_of_bonding": 3, "is_polar": false, "nearest_neighbours_Å": {"Pb–F": 2.41, "Pb–Cl": 3.16}, "neighbours": {"Pb1": "9 F (3 at 2.48 and 6 at 2.72 Å) [PbF₉ tricapped trigonal prism]", "Pb2": "7 F (4 at 2.41 to 2.43 and 3 at 2.75 to 3.00 Å) and 2 Cl at 3.16 Å", "Pb3": "7 F at 2.45 to 2.69 Å and 2 Cl at 3.22 Å", "Cl1": "6 Pb at 3.22 Å", "Cl2": "6 Pb at 3.16 Å", "F1": "4 Pb (1 at 2.43, 1 at 2.48 and 2 at 2.53 Å)", "F2 and F3": "4 Pb at 2.41 to 2.75 Å", "F4": "3 Pb (1 at 2.45 and 2 at 2.72 Å)"}, "shortest_distances_of_other_pairs_Å": {"Pb–Pb": 3.82}, "lowest_mixture_of_other_formulas": [{"formula": "PbF2", "space_group": "Fm-3m", "share_of_atoms": 0.714, "formation_energy_eV_per_atom": -2.557, "structure_is_from": "the Materials Project"}, {"formula": "PbClF", "space_group": "P4/nmm", "share_of_atoms": 0.286, "formation_energy_eV_per_atom": -2.035, "structure_is_from": "the Materials Project"}], "energy_above_that_mixture_meV_per_atom": -10}, "measured": ["Measured at an unlisted temperature: a = 10.267 Å and c = 3.984 Å (Merlino et al., American Mineralogist 81, 1277, 1996; COD 9015199). The relaxed volume is 0.6% smaller. In the measured cell, the relaxed fractional coordinates put every atom within 0.09 Å of its measured place.", "Measured: density 8.19 g/cm³ (single crystal, measured density).", "Measured: volume 17.32 Å³/atom (diffraction).", "Measured: volume 17.36 Å³/atom (diffraction)."], "structure": {"cell": {"a": 10.253, "c": 3.972}, "sites": [["Pb", "1a", 0, 0, 0], ["Pb", "3j", 0.4147, 0.1069, 0], ["Pb", "3k", 0.1132, 0.7143, 0.5], ["Cl", "1c", "1/3", "2/3", 0], ["Cl", "1f", "2/3", "1/3", 0.5], ["F", "3j", 0.1135, 0.278, 0], ["F", "3j", 0.432, 0.3836, 0], ["F", "3k", 0.0374, 0.4254, 0.5], ["F", "3k", 0.2073, 0.1302, 0.5]], "relaxed_in": "r²SCAN", "before_relaxation": {"source": "a measured one from the Crystallography Open Database", "space_group": "P-6", "cell": {"a": 10.267, "c": 3.984}, "sites": [["Pb", "1a", 0, 0, 0], ["Pb", "3j", 0.4155, 0.1089, 0], ["Pb", "3k", 0.1145, 0.7129, 0.5], ["Cl", "1c", "1/3", "2/3", 0], ["Cl", "1f", "2/3", "1/3", 0.5], ["F", "3j", 0.105, 0.271, 0], ["F", "3j", 0.428, 0.38, 0], ["F", "3k", 0.039, 0.43, 0.5], ["F", "3k", 0.211, 0.132, 0.5]]}}, "notes_on_the_results": {"notes": ["A learned potential took the relaxation's first steps, and DFT finished it. Its relaxation looked for no distortion of lower symmetry, except any that an order of spins or orbitals brings. A separate calculation of its harmonic phonons, in the same method, gave an imaginary mode. That may mean that the crystal would distort at 0 K. These values are for the structure as given.", "Through its 9 F, Pb1 shares faces with 5 Pb, edges with 6 Pb, and corners with 6 Pb. Through its 2 Cl and 7 F, Pb2 shares faces with 5 Pb, edges with 6 Pb, and corners with 6 Pb. Through its 2 Cl and 7 F, Pb3 shares faces with 4 Pb, edges with 8 Pb, and corners with 4 Pb.", "The relaxed crystal is itself among the listed phases, one from the Materials Project, and the Materials Project or the COD lists a sample in its space group.", "No moments survive from a start with parallel spins.", "The band gap is indirect, from A to M. The least direct gap lies at A."]}, "run_times": {"relaxation_and_ground_state": ["r²SCAN single point, 2 runs (21 atoms): 12 s (20 k-points) and 36 s (54 k-points, spin-polarised) on 4 vCPUs (AMD EPYC).", "r²SCAN relaxation, 2 runs (21 atoms): 14 s (160 k-points, 2 steps) and 18 s (54 k-points, 7 steps) on 16 vCPUs (AMD EPYC).", "r²SCAN single point with band energies (21 atoms, 54 k-points, bands at 44 k-points): 17 s on 16 vCPUs (AMD EPYC).", "r²SCAN single point with band energies (21 atoms, 54 k-points, bands at 18 k-points): 27 s on 4 vCPUs (AMD EPYC).", "r²SCAN+SOC single point with band energies, 2 runs (21 atoms, 20 k-points): 23 s (bands at 8 k-points) and 28 s (with a search for the band edges over many further k-points) on 16 vCPUs (AMD EPYC).", "Together these used 32 vCPU-minutes."]}}